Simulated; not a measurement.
{"material": "Ni₂Si on InP(001)", "family": "semiconductors under one contact", "design": {"semiconductor": "InP", "face": "(001)", "contact": "Ni2Si"}, "name": "Ni₂Si on InP(001)", "semiconductor": "InP", "semiconductor_face": "(001)", "contact": "Ni2Si", "contact_structure": "Co₂Si type", "contact_space_group": "Pnma", "spin": "none, so any magnetic order is left out", "terminating_element": null, "segregated_element": null, "method": "Periodic cells of alternating semiconductor and contact, each with two interfaces and its own orientation of the contact, which takes the strain. The learned potential PET-MAD chose each cell's endings and arrangement. Our DFT code then relaxed all but the semiconductor's middle in r²SCAN (PAW, 480 eV). A barrier joins r²SCAN's Fermi level to the bulk's HSE06 band edges through the electrostatic potential in that middle, with spin–orbit coupling in the valence edge. It and the interface energy are means of the cell's two interfaces. The interface energy is against the bulk semiconductor and the strained contact, whose strain energy is the learned potential's, at the chemical potentials given, which are in the middle of any range that is left free, and against the pure element for any added atoms. That with no reservoir has each cell at the potentials that favour it least, of those that the two crystals allow. A relaxation has settled once its forces are under 0.12 eV/Å and the next step promises under 0.03 eV, or once they are under 0.35 eV/Å and two steps have gained under 0.03 eV.", "check_against_measurements": {"summary": "The calculated electron barriers were compared with 84 published values, for cleanly laid metals and a few silicides on 16 semiconductors, and their difference between two semiconductors under one contact was 0.42 eV off (root mean square), or 0.38 eV without two partly finished cases. Diamond, SiC, GaN and ZnO were then set aside, as their barriers had been 0.6 to 1.2 eV off in separate checks of changing the contact, and on the other eleven it was 0.30 eV off, against 0.58 eV for predicting none, with barriers that were 0.16 eV too low on average, and nearly 0.4 eV on ZnS, ZnTe and CdTe. The difference between two contacts on one III–V crystal was worse than predicting none, and so was that between two nitrides or other such compounds on Si or Ge. On Ge, counting a later comparison, six of the seven contacts that were calculated under 0.35 eV measure 0.49 to 0.60. The ordered alloys, InAs, GaSb, AlSb, AlP, BP, BAs, BeTe, CdSe, the polar faces of CdS, compound contacts on any of these but Si and Ge, hole barriers, interface energies and the effect of changing the face are unchecked.", "properties": {"electron barrier": {"bar": "missed, with an error in a change of 0.42 eV, against a bar of 0.40 and 1.50 for predicting no change, once two partly finished cases are counted", "least_change_taken_as_resolved": "0.45 eV"}}, "failed": {"a barrier's change between two contacts on one III–V crystal": "an error in a change of 0.22 eV, against a bar of 0.40 and 0.17 for predicting no change", "a barrier's change between two nitrides or other such compounds on Si or Ge": "an error in a change of 0.36 eV, against a bar of 0.40 and 0.26 for predicting no change"}}, "notes": ["every interface is clean and at 0 K; the search lets the outer 3 to 4 Å of each crystal mix, which for a reactive metal can take up most or all of the contact, as that may be only 11 Å thick", "the search is short and can miss the lowest arrangement, and the barriers have no image lowering or band bending", "the k-mesh is shifted to leave out the zone's centre, so states at a band's very edge aren't sampled; a negative barrier means that the Fermi level lies in the band, and its size is rough", "VASP supplied the band edges' small steps from the k-mesh to the true extrema, and the spin–orbit shift"], "caution": "Some of these results are doubtful; see the notes after them.", "electron_barrier_eV": 0.44, "hole_barrier_eV": 0.9, "hse06_band_gap_eV": 1.34, "interface_energy_J_per_m2": 1.15, "interface_energy_with_no_reservoir_J_per_m2": 1.64, "values_are": "means over the cells", "cells_without_a_result": 0, "barrier_standard_error_eV": 0.07, "barrier_standard_error_is": "from the 0.14 eV by which such a contact's cells usually scatter", "chemical_potentials_against_the_elements_eV": {"In": -0.38, "P": -0.38, "Ni": -0.4, "Si": -0.79}, "cells": [{"contact_face": "(010)", "contact_strains_percent": [3.5, -2.6], "area_angstrom2": 104.6, "formula": "In48Ni95P51Si43", "electron_barrier_eV": 0.49, "hole_barrier_eV": 0.84, "interface_energy_J_per_m2": 1.14, "rough_electron_barriers_at_the_semiconductors_upper_and_lower_faces_from_the_field_in_its_middle_eV": [0.42, 0.57], "k_mesh": [4, 2, 1], "largest_force_eV_per_angstrom": 0.046, "relaxation_settled": true, "thickest_mixed_layer_angstrom": 0.6, "contact_atoms": 138, "contact_atoms_over_3.6_angstrom_from_the_semiconductors": 86, "structure_from_the_learned_potential": {"lattice_angstrom": [[8.349, 0.0, 0.0], [0.0, 12.523, 0.0], [3.46, -4.048, 38.31]], "species": ["Ni", "Ni", "Ni", "Ni", "Ni", "Ni", "Ni", "Ni", "Si", "Ni", "Ni", "Si", "Si", "Ni", "Si", "Si", "Si", "Ni", "Ni", "P", "Ni", "Si", "Ni", "Ni", "Ni", "Ni", "Si", "Ni", "Si", "Si", "Ni", "Ni", "Ni", "Si", "Ni", "Ni", "P", "P", "P", "In", "In", "In", "In", "In", "In", "P", "P", "P", "P", "P", "P", "In", "In", "In", "In", "In", "In", "P", "P", "P", "P", "P", "P", "In", "In", "In", "In", "In", "In", "P", "P", "P", "P", "P", "P", "In", "In", "In", "In", "In", "In", "P", "P", "P", "P", "P", "P", "In", "In", "In", "In", "In", "In", "P", "P", "P", "P", "P", "P", "In", "In", "In", "In", "In", "In", "P", "P", "P", "P", "P", "P", "In", "In", "In", "In", "In", "In", "P", "P", "P", "P", "P", "P", "In", "In", "In", "In", "In", "In", "P", "P", "Ni", "P", "Ni", "Ni", "Ni", "Ni", "P", "Si", "Si", "Ni", "P", "Ni", "Ni", "Ni", "Ni", "Ni", "Ni", "Ni", "Si", "Ni", "Ni", "Ni", "Si", "Ni", "Ni", "Si", "Si", "Ni", "Si", "Ni", "Si", "Ni", "Ni", "Ni", "Si", "Si", "Si", "Si", "Si", "Si", "Ni", "Ni", "Ni", "Ni", "Ni", "Ni", "Ni", "Ni", "Ni", "Ni", "Ni", "Ni", "Si", "Si", "Si", "Ni", "Ni", "Ni", "Si", "Si", "Si", "Ni", "Ni", "Ni", "Ni", "Ni", "Ni", "Ni", "Ni", "Ni", "Si", "Si", "Si", "Si", "Si", "Si", "Ni", "Ni", "Ni", "Ni", "Ni", "Ni", "Ni", "Ni", "Ni", "Ni", "Ni", "Ni", "Si", "Si", "Si", "Ni", "Ni", "Ni", "Si", "Si", "Si", "Ni", "Ni", "Ni", "Ni", "Ni", "Ni", "Ni", "Ni", "Ni"], "cartesian_positions_angstrom": [[6.566, 0.459, -14.726], [0.28, 6.209, -14.668], [6.919, 8.031, -14.714], [3.579, 4.972, -14.66], [4.117, 12.12, -14.726], [0.936, 8.983, -14.689], [4.394, 8.278, -14.736], [3.197, 2.068, -14.643], [5.408, 2.555, -14.604], [1.492, 0.126, -14.622], [7.161, 4.075, -14.56], [2.517, 7.005, -14.583], [8.142, 11.056, -14.534], [1.316, 3.841, -14.486], [5.674, 5.972, -14.518], [0.002, 1.881, -14.482], [2.996, 10.096, -14.537], [5.886, 10.39, -14.507], [5.271, 4.235, -12.978], [3.11, 3.782, -12.885], [1.512, 10.781, -12.886], [0.583, 7.651, -12.846], [2.726, 8.512, -12.842], [1.936, 5.682, -12.781], [7.584, 9.472, -12.794], [6.627, 2.143, -12.766], [2.904, 0.124, -12.822], [1.654, 2.062, -12.723], [5.434, 8.626, -12.778], [5.546, 0.01, -12.772], [8.075, 0.141, -12.694], [6.899, 6.665, -12.662], [4.338, 6.607, -12.673], [8.263, 3.889, -12.602], [4.196, 10.686, -12.462], [4.156, 1.935, -12.235], [0.098, 5.718, -11.317], [8.329, 1.878, -11.276], [8.291, 10.954, -11.322], [2.426, 10.413, -10.424], [5.75, 6.25, -10.396], [2.666, 6.28, -10.384], [5.868, 10.434, -10.405], [5.803, 2.132, -10.229], [2.48, 2.024, -10.155], [2.128, 8.339, -8.926], [6.169, 8.345, -8.904], [2.218, 4.201, -8.837], [6.197, 4.23, -8.836], [6.178, 12.515, -8.838], [2.173, 12.427, -8.795], [4.191, 12.496, -7.278], [4.201, 4.179, -7.27], [4.15, 8.357, -7.36], [-0.014, 12.512, -7.451], [0.034, 4.198, -7.472], [-0.029, 8.351, -7.487], [4.179, 2.076, -5.852], [4.173, 6.287, -5.864], [4.175, 10.407, -5.853], [0.004, 2.095, -5.951], [0.002, 6.276, -5.948], [-0.003, 10.424, -5.94], [6.262, 10.436, -4.428], [6.262, 2.087, -4.428], [6.262, 6.262, -4.428], [2.087, 10.436, -4.428], [2.087, 2.087, -4.428], [2.087, 6.262, -4.428], [6.262, 0.0, -2.952], [6.262, 4.174, -2.952], [6.262, 8.349, -2.952], [2.087, 0.0, -2.952], [2.087, 4.174, -2.952], [2.087, 8.349, -2.952], [0.0, 8.349, -1.476], [0.0, 12.524, -1.476], [0.0, 4.174, -1.476], [4.174, 8.349, -1.476], [4.174, 12.524, -1.476], [4.174, 4.174, -1.476], [0.0, 10.436, 0.0], [0.0, 2.087, 0.0], [0.0, 6.262, 0.0], [4.174, 10.436, 0.0], [4.174, 2.087, 0.0], [4.174, 6.262, 0.0], [2.087, 6.262, 1.476], [2.087, 10.436, 1.476], [2.087, 2.087, 1.476], [6.262, 6.262, 1.476], [6.262, 10.436, 1.476], [6.262, 2.087, 1.476], [2.087, 8.349, 2.952], [2.087, 0.0, 2.952], [2.087, 4.174, 2.952], [6.262, 8.349, 2.952], [6.262, 0.0, 2.952], [6.262, 4.174, 2.952], [4.174, 4.174, 4.428], [4.174, 8.349, 4.428], [4.174, 12.524, 4.428], [0.0, 4.174, 4.428], [0.0, 8.349, 4.428], [0.0, 0.0, 4.428], [4.243, 6.262, 5.892], [4.142, 10.426, 5.926], [4.167, 2.094, 5.91], [0.03, 6.252, 5.909], [-0.046, 10.436, 5.935], [-0.005, 2.094, 5.875], [6.282, 2.158, 7.358], [6.303, 6.19, 7.409], [6.207, 10.399, 7.443], [2.051, 2.082, 7.359], [2.156, 6.271, 7.33], [2.049, 10.443, 7.401], [6.036, 0.072, 8.775], [2.225, 4.178, 8.798], [2.065, 8.332, 8.853], [1.951, 0.019, 8.896], [6.36, 8.251, 8.918], [6.356, 4.16, 8.969], [8.107, 12.533, 10.231], [4.19, 8.245, 10.318], [0.248, 4.637, 10.335], [3.985, 0.508, 10.43], [4.211, 3.9, 10.469], [0.078, 8.043, 10.515], [4.919, 10.558, 11.39], [3.044, 7.155, 12.486], [0.979, 6.276, 12.509], [0.966, 2.068, 12.523], [4.089, 2.28, 12.565], [7.627, 0.603, 12.601], [1.393, 8.88, 12.613], [2.05, 3.969, 12.54], [6.303, 2.43, 12.601], [3.123, 10.377, 12.698], [0.596, 11.051, 12.69], [4.238, 5.28, 12.636], [6.335, 5.894, 12.674], [7.757, 4.194, 12.654], [2.2, 0.178, 12.734], [6.672, 10.412, 12.712], [4.975, 12.362, 12.748], [7.368, 7.864, 12.906], [3.186, 8.47, 14.34], [5.886, 4.085, 14.332], [3.622, 3.778, 14.334], [4.687, 10.592, 14.508], [2.665, 5.929, 14.414], [7.933, 2.43, 14.382], [6.137, 8.897, 14.409], [2.09, 2.118, 14.421], [5.159, 6.8, 14.449], [6.622, 11.911, 14.466], [0.876, 4.493, 14.41], [5.601, 1.478, 14.479], [3.588, 0.375, 14.499], [8.259, 9.835, 14.517], [0.86, 7.686, 14.48], [7.607, 6.029, 14.497], [0.492, 0.081, 14.65], [2.22, 10.901, 14.652], [6.131, 2.776, 16.282], [0.543, 11.127, 16.378], [3.314, 7.024, 16.29], [0.737, 1.875, 16.302], [3.466, 10.23, 16.391], [6.286, 5.95, 16.293], [2.031, 3.879, 16.287], [4.814, 12.28, 16.381], [7.492, 7.998, 16.207], [7.137, 0.658, 16.355], [1.516, 8.979, 16.319], [4.313, 4.874, 16.231], [1.06, 6.289, 16.334], [3.876, 2.178, 16.237], [6.615, 10.477, 16.344], [7.854, 4.228, 16.254], [2.282, 0.166, 16.398], [4.978, 8.54, 16.302], [0.776, 4.546, 18.122], [3.57, 0.362, 18.218], [6.365, 8.667, 18.122], [2.743, 5.713, 18.126], [5.496, 1.576, 18.148], [8.266, 9.911, 18.203], [3.756, 3.592, 18.11], [6.509, 11.959, 18.196], [0.908, 7.786, 18.16], [7.833, 2.521, 18.142], [2.25, 10.876, 18.234], [5.036, 6.683, 18.099], [0.419, 0.096, 18.205], [3.182, 8.448, 18.164], [5.989, 4.268, 18.098], [2.042, 2.084, 18.15], [4.824, 10.428, 18.192], [7.571, 6.272, 18.148], [6.102, 2.82, 19.976], [0.525, 11.173, 20.057], [3.35, 6.957, 19.976], [0.712, 1.89, 19.99], [3.526, 10.18, 20.029], [6.252, 6.081, 19.995], [2.029, 3.884, 19.942], [4.78, 12.237, 20.043], [7.578, 8.062, 20.028], [7.112, 0.694, 20.029], [1.54, 9.033, 20.004], [4.34, 4.846, 19.97], [1.088, 6.29, 19.959], [3.844, 2.147, 19.998], [6.62, 10.504, 20.062], [7.803, 4.325, 19.961], [2.229, 0.165, 20.058], [5.064, 8.45, 19.966], [0.819, 4.523, 21.766], [3.559, 0.364, 21.901], [6.274, 8.814, 21.847], [2.723, 5.806, 21.864], [5.456, 1.64, 21.851], [8.303, 9.851, 21.853], [3.702, 3.64, 21.831], [6.46, 12.042, 21.884], [0.991, 7.705, 21.816], [7.818, 2.498, 21.803], [2.248, 10.848, 21.834], [5.113, 6.733, 21.913], [0.398, 0.085, 21.949], [3.264, 8.436, 21.762], [5.984, 4.281, 21.792], [1.99, 2.099, 21.853], [4.749, 10.53, 21.924], [7.622, 6.21, 21.814]]}, "structure_relaxed_in_r2scan": {"lattice_angstrom": [[8.349, 0.0, 0.0], [0.0, 12.523, 0.0], [3.483, -4.046, 38.308]], "species": ["Ni", "Ni", "Ni", "Ni", "Ni", "Ni", "Ni", "Ni", "Si", "Ni", "Ni", "Si", "Si", "Ni", "Si", "Si", "Si", "Ni", "Ni", "P", "Ni", "Si", "Ni", "Ni", "Ni", "Ni", "Si", "Ni", "Si", "Si", "Ni", "Ni", "Ni", "Si", "Ni", "Ni", "P", "P", "P", "In", "In", "In", "In", "In", "In", "P", "P", "P", "P", "P", "P", "In", "In", "In", "In", "In", "In", "P", "P", "P", "P", "P", "P", "In", "In", "In", "In", "In", "In", "P", "P", "P", "P", "P", "P", "In", "In", "In", "In", "In", "In", "P", "P", "P", "P", "P", "P", "In", "In", "In", "In", "In", "In", "P", "P", "P", "P", "P", "P", "In", "In", "In", "In", "In", "In", "P", "P", "P", "P", "P", "P", "In", "In", "In", "In", "In", "In", "P", "P", "P", "P", "P", "P", "In", "In", "In", "In", "In", "In", "P", "P", "Ni", "P", "Ni", "Ni", "Ni", "Ni", "P", "Si", "Si", "Ni", "P", "Ni", "Ni", "Ni", "Ni", "Ni", "Ni", "Ni", "Si", "Ni", "Ni", "Ni", "Si", "Ni", "Ni", "Si", "Si", "Ni", "Si", "Ni", "Si", "Ni", "Ni", "Ni", "Si", "Si", "Si", "Si", "Si", "Si", "Ni", "Ni", "Ni", "Ni", "Ni", "Ni", "Ni", "Ni", "Ni", "Ni", "Ni", "Ni", "Si", "Si", "Si", "Ni", "Ni", "Ni", "Si", "Si", "Si", "Ni", "Ni", "Ni", "Ni", "Ni", "Ni", "Ni", "Ni", "Ni", "Si", "Si", "Si", "Si", "Si", "Si", "Ni", "Ni", "Ni", "Ni", "Ni", "Ni", "Ni", "Ni", "Ni", "Ni", "Ni", "Ni", "Si", "Si", "Si", "Ni", "Ni", "Ni", "Si", "Si", "Si", "Ni", "Ni", "Ni", "Ni", "Ni", "Ni", "Ni", "Ni", "Ni"], "cartesian_positions_angstrom": [[6.519, 0.49, -14.754], [0.292, 6.237, -14.657], [6.868, 8.01, -14.729], [3.556, 4.963, -14.658], [4.041, 12.079, -14.742], [0.895, 8.96, -14.725], [4.378, 8.319, -14.718], [3.178, 2.104, -14.653], [5.385, 2.559, -14.577], [1.466, 0.166, -14.617], [7.13, 4.077, -14.601], [2.538, 7.007, -14.615], [8.182, 11.057, -14.593], [1.28, 3.861, -14.478], [5.665, 5.942, -14.51], [-0.027, 1.881, -14.473], [2.941, 10.047, -14.574], [5.908, 10.442, -14.542], [5.254, 4.232, -12.968], [3.066, 3.821, -12.854], [1.554, 10.801, -12.907], [0.544, 7.702, -12.864], [2.688, 8.471, -12.835], [1.988, 5.804, -12.76], [7.591, 9.53, -12.85], [6.6, 2.102, -12.747], [2.901, 0.147, -12.831], [1.62, 2.076, -12.719], [5.475, 8.663, -12.793], [5.484, -0.024, -12.814], [7.949, -0.007, -12.713], [6.91, 6.658, -12.664], [4.384, 6.658, -12.646], [8.199, 3.804, -12.623], [4.178, 10.63, -12.508], [4.127, 1.959, -12.251], [0.123, 5.646, -11.392], [8.304, 1.746, -11.304], [8.329, 10.885, -11.29], [2.463, 10.408, -10.44], [5.799, 6.256, -10.397], [2.67, 6.325, -10.377], [5.85, 10.449, -10.427], [5.773, 2.149, -10.246], [2.457, 2.038, -10.176], [2.142, 8.358, -8.901], [6.19, 8.352, -8.913], [2.212, 4.22, -8.86], [6.222, 4.23, -8.844], [6.173, 12.522, -8.857], [2.182, 12.433, -8.812], [4.192, 12.504, -7.281], [4.202, 4.179, -7.29], [4.179, 8.354, -7.356], [-0.01, 12.511, -7.462], [0.045, 4.197, -7.45], [-0.021, 8.36, -7.476], [4.181, 2.084, -5.857], [4.175, 6.28, -5.869], [4.176, 10.41, -5.858], [0.004, 2.09, -5.956], [0.003, 6.28, -5.945], [-0.003, 10.432, -5.941], [6.262, 10.436, -4.428], [6.262, 2.087, -4.428], [6.262, 6.262, -4.428], [2.087, 10.436, -4.428], [2.087, 2.087, -4.428], [2.087, 6.262, -4.428], [6.262, 0.0, -2.952], [6.262, 4.174, -2.952], [6.262, 8.349, -2.952], [2.087, 0.0, -2.952], [2.087, 4.174, -2.952], [2.087, 8.349, -2.952], [0.0, 8.349, -1.476], [0.0, 12.524, -1.476], [0.0, 4.174, -1.476], [4.174, 8.349, -1.476], [4.174, 12.524, -1.476], [4.174, 4.174, -1.476], [0.0, 10.436, 0.0], [0.0, 2.087, 0.0], [0.0, 6.262, 0.0], [4.174, 10.436, 0.0], [4.174, 2.087, 0.0], [4.174, 6.262, 0.0], [2.087, 6.262, 1.476], [2.087, 10.436, 1.476], [2.087, 2.087, 1.476], [6.262, 6.262, 1.476], [6.262, 10.436, 1.476], [6.262, 2.087, 1.476], [2.087, 8.349, 2.952], [2.087, 0.0, 2.952], [2.087, 4.174, 2.952], [6.262, 8.349, 2.952], [6.262, 0.0, 2.952], [6.262, 4.174, 2.952], [4.174, 4.174, 4.428], [4.174, 8.349, 4.428], [4.174, 12.524, 4.428], [0.0, 4.174, 4.428], [0.0, 8.349, 4.428], [0.0, 0.0, 4.428], [4.242, 6.263, 5.898], [4.149, 10.428, 5.925], [4.173, 2.093, 5.912], [0.031, 6.253, 5.906], [-0.041, 10.439, 5.939], [-0.002, 2.093, 5.88], [6.289, 2.152, 7.369], [6.309, 6.196, 7.412], [6.212, 10.408, 7.446], [2.058, 2.08, 7.364], [2.15, 6.274, 7.338], [2.062, 10.457, 7.406], [6.044, 0.072, 8.808], [2.236, 4.181, 8.814], [2.084, 8.343, 8.856], [1.968, 0.027, 8.915], [6.367, 8.259, 8.928], [6.378, 4.16, 8.969], [8.122, 12.514, 10.27], [4.202, 8.206, 10.314], [0.257, 4.48, 10.38], [4.0, 0.516, 10.447], [4.234, 3.9, 10.469], [0.101, 8.068, 10.513], [4.942, 10.528, 11.422], [3.038, 7.132, 12.461], [0.987, 6.263, 12.512], [0.991, 1.878, 12.509], [4.127, 2.3, 12.576], [7.477, 0.625, 12.625], [1.383, 8.87, 12.613], [1.962, 3.86, 12.594], [6.324, 2.496, 12.593], [3.09, 10.351, 12.664], [0.637, 11.056, 12.644], [4.202, 5.238, 12.66], [6.295, 5.929, 12.676], [7.692, 4.274, 12.693], [2.35, 0.128, 12.747], [6.694, 10.431, 12.715], [4.947, 12.344, 12.75], [7.362, 7.873, 12.892], [3.16, 8.442, 14.335], [5.861, 4.076, 14.402], [3.586, 3.756, 14.357], [4.682, 10.555, 14.474], [2.654, 5.932, 14.41], [7.982, 2.466, 14.369], [6.168, 8.903, 14.416], [2.092, 2.062, 14.447], [5.15, 6.795, 14.462], [6.572, 11.917, 14.462], [0.843, 4.531, 14.416], [5.626, 1.495, 14.47], [3.633, 0.393, 14.535], [8.28, 9.877, 14.516], [0.835, 7.709, 14.471], [7.589, 6.068, 14.513], [0.462, 0.031, 14.579], [2.258, 10.908, 14.661], [6.207, 2.733, 16.285], [0.589, 11.132, 16.364], [3.335, 7.018, 16.278], [0.716, 1.842, 16.297], [3.477, 10.191, 16.376], [6.264, 5.923, 16.291], [1.997, 3.852, 16.288], [4.793, 12.24, 16.391], [7.476, 7.99, 16.234], [7.137, 0.619, 16.344], [1.511, 8.969, 16.305], [4.272, 4.886, 16.239], [1.08, 6.323, 16.337], [3.93, 2.215, 16.255], [6.645, 10.5, 16.33], [7.852, 4.258, 16.269], [2.274, 0.2, 16.381], [4.983, 8.539, 16.297], [0.781, 4.578, 18.126], [3.566, 0.424, 18.199], [6.364, 8.717, 18.122], [2.735, 5.746, 18.126], [5.524, 1.568, 18.147], [8.283, 9.942, 18.183], [3.683, 3.632, 18.106], [6.477, 11.957, 18.193], [0.852, 7.812, 18.148], [7.862, 2.54, 18.149], [2.292, 10.918, 18.216], [5.058, 6.712, 18.1], [0.388, 0.07, 18.202], [3.14, 8.416, 18.156], [5.934, 4.219, 18.086], [2.023, 2.083, 18.152], [4.825, 10.406, 18.184], [7.564, 6.25, 18.142], [6.156, 2.798, 19.972], [0.567, 11.154, 20.047], [3.394, 6.945, 19.972], [0.706, 1.838, 20.004], [3.508, 10.159, 20.019], [6.242, 6.045, 19.989], [1.982, 3.853, 19.964], [4.746, 12.216, 20.026], [7.541, 8.049, 20.009], [7.096, 0.674, 20.032], [1.522, 9.03, 19.992], [4.313, 4.837, 19.965], [1.108, 6.342, 19.958], [3.88, 2.184, 19.972], [6.656, 10.545, 20.06], [7.799, 4.351, 19.952], [2.24, 0.174, 20.052], [5.058, 8.486, 19.958], [0.799, 4.58, 21.773], [3.575, 0.375, 21.898], [6.27, 8.851, 21.841], [2.726, 5.811, 21.842], [5.464, 1.666, 21.84], [8.299, 9.872, 21.856], [3.674, 3.633, 21.82], [6.395, 12.06, 21.885], [0.939, 7.745, 21.81], [7.858, 2.544, 21.81], [2.256, 10.858, 21.822], [5.132, 6.769, 21.897], [0.345, 0.044, 21.929], [3.227, 8.405, 21.741], [5.965, 4.27, 21.765], [2.007, 2.06, 21.853], [4.726, 10.514, 21.909], [7.611, 6.22, 21.796]]}}, {"contact_face": "(001)", "contact_strains_percent": [1.1, -5.5], "area_angstrom2": 104.6, "formula": "In48Ni84P55Si36", "electron_barrier_eV": 0.4, "hole_barrier_eV": 0.93, "interface_energy_J_per_m2": 1.15, "k_mesh": [4, 2, 1], "largest_force_eV_per_angstrom": 0.103, "relaxation_settled": true, "thickest_mixed_layer_angstrom": 0.6, "contact_atoms": 120, "contact_atoms_over_3.6_angstrom_from_the_semiconductors": 73, "structure_from_the_learned_potential": {"lattice_angstrom": [[4.174, 4.174, 0.0], [-12.523, 12.523, 0.0], [1.514, 1.095, 36.723]], "species": ["Si", "Si", "Si", "Si", "Si", "Si", "Ni", "Ni", "Ni", "Ni", "Ni", "Ni", "Ni", "Ni", "Ni", "Ni", "Ni", "Ni", "Si", "Si", "Si", "Si", "Si", "Ni", "Si", "Ni", "Ni", "Ni", "Ni", "Ni", "Ni", "Ni", "Ni", "Ni", "Ni", "P", "P", "P", "P", "P", "Ni", "P", "P", "In", "In", "In", "In", "In", "In", "P", "P", "P", "P", "P", "P", "In", "In", "In", "In", "In", "In", "P", "P", "P", "P", "P", "P", "In", "In", "In", "In", "In", "In", "P", "P", "P", "P", "P", "P", "In", "In", "In", "In", "In", "In", "P", "P", "P", "P", "P", "P", "In", "In", "In", "In", "In", "In", "P", "P", "P", "P", "P", "P", "In", "In", "In", "In", "In", "In", "P", "P", "P", "P", "P", "P", "In", "In", "In", "In", "In", "In", "P", "P", "P", "P", "P", "P", "In", "In", "In", "In", "In", "In", "Ni", "P", "P", "P", "P", "P", "P", "Ni", "Ni", "Ni", "Ni", "Ni", "Ni", "Ni", "Ni", "Ni", "Ni", "Ni", "Si", "Si", "Si", "Si", "Si", "Si", "Ni", "Ni", "Ni", "Ni", "Ni", "Ni", "Ni", "Ni", "Ni", "Ni", "Ni", "Ni", "Si", "Si", "Si", "Si", "Si", "Si", "Ni", "Ni", "Ni", "Ni", "Ni", "Ni", "Ni", "Ni", "Ni", "Ni", "Ni", "Ni", "Si", "Si", "Si", "Si", "Si", "Si", "Ni", "Ni", "Ni", "Ni", "Ni", "Ni", "Ni", "Ni", "Ni", "Ni", "Ni", "Ni", "Si", "Si", "Si", "Si", "Si", "Si", "Ni", "Ni", "Ni", "Ni", "Ni", "Ni", "Ni", "Ni", "Ni", "Ni", "Ni", "Ni"], "cartesian_positions_angstrom": [[-8.722, 15.357, -15.827], [0.378, 3.4, -15.833], [-3.084, 4.098, -15.756], [-2.402, 8.971, -15.65], [-5.966, 9.668, -15.622], [-9.442, 10.3, -15.668], [0.635, 5.749, -15.437], [-9.259, 12.58, -15.324], [-6.392, 7.126, -15.264], [-5.608, 11.968, -15.265], [0.094, 0.896, -15.376], [-2.756, 6.384, -15.284], [2.215, 3.944, -14.69], [-4.085, 9.802, -14.409], [-4.68, 4.995, -14.436], [-7.612, 10.685, -14.412], [-1.212, 4.364, -14.496], [-6.982, 15.264, -14.426], [-1.593, 1.999, -14.217], [-4.463, 7.334, -14.028], [-7.368, 12.956, -14.036], [-0.864, 6.688, -13.941], [-3.822, 12.0, -13.713], [-9.23, 14.437, -13.659], [-11.041, 13.104, -13.527], [0.541, 2.622, -13.491], [-9.506, 9.49, -13.358], [-6.067, 8.843, -13.324], [-2.48, 8.175, -13.314], [-3.028, 3.421, -13.055], [-6.264, 6.347, -12.882], [-5.772, 11.208, -12.852], [0.769, 5.182, -12.928], [-2.945, 5.855, -12.808], [-9.106, 11.974, -12.746], [2.309, 3.656, -12.555], [-1.224, 4.58, -12.271], [-7.776, 10.178, -12.2], [-0.593, 8.834, -12.198], [-4.134, 9.827, -12.158], [-8.1, 15.969, -12.087], [-8.51, 13.785, -11.617], [0.207, 1.434, -11.608], [-10.345, 10.565, -10.642], [1.982, 6.273, -10.725], [-6.178, 6.329, -10.362], [-2.43, 6.346, -10.38], [-6.046, 10.537, -10.267], [-10.427, 14.53, -9.989], [-6.178, 12.682, -8.935], [-2.164, 4.144, -8.974], [-2.118, 8.391, -8.87], [-6.194, 8.398, -8.861], [2.039, 4.283, -8.876], [-10.418, 12.339, -8.708], [-4.143, 12.569, -7.399], [-8.274, 12.523, -7.384], [0.011, 8.298, -7.407], [-4.147, 8.354, -7.318], [4.112, 4.171, -7.355], [-0.076, 4.175, -7.452], [-8.315, 10.442, -5.896], [-8.353, 14.596, -5.896], [-4.178, 6.229, -5.919], [-4.17, 10.472, -5.915], [-0.007, 2.11, -5.919], [-0.019, 6.237, -5.914], [-6.262, 6.262, -4.428], [-6.262, 10.436, -4.428], [2.087, 6.262, -4.428], [-2.087, 6.262, -4.428], [-6.262, 14.611, -4.428], [-10.436, 14.611, -4.428], [-6.262, 8.349, -2.952], [-6.262, 12.524, -2.952], [-2.087, 4.174, -2.952], [-2.087, 8.349, -2.952], [-10.436, 12.524, -2.952], [2.087, 4.174, -2.952], [0.0, 8.349, -1.476], [-4.174, 8.349, -1.476], [4.174, 4.174, -1.476], [0.0, 4.174, -1.476], [-4.174, 12.524, -1.476], [-8.349, 12.524, -1.476], [-4.174, 6.262, 0.0], [-4.174, 10.436, 0.0], [0.0, 2.087, 0.0], [0.0, 6.262, 0.0], [-8.349, 10.436, 0.0], [-8.349, 14.611, 0.0], [2.087, 6.262, 1.476], [-2.087, 6.262, 1.476], [-6.262, 14.611, 1.476], [-10.436, 14.611, 1.476], [-2.087, 10.436, 1.476], [-6.262, 10.436, 1.476], [-2.087, 4.174, 2.952], [-2.087, 8.349, 2.952], [-10.436, 12.524, 2.952], [2.087, 4.174, 2.952], [-6.262, 8.349, 2.952], [-6.262, 12.524, 2.952], [4.174, 4.174, 4.428], [0.0, 4.174, 4.428], [-4.174, 12.524, 4.428], [-8.349, 12.524, 4.428], [0.0, 8.349, 4.428], [-4.174, 8.349, 4.428], [-0.0, 2.086, 5.961], [0.086, 6.263, 5.907], [-8.394, 10.42, 5.909], [-8.403, 14.604, 5.935], [-4.119, 6.276, 5.878], [-4.208, 10.437, 5.868], [-6.315, 14.536, 7.389], [-10.463, 14.62, 7.495], [-2.084, 10.426, 7.25], [-6.289, 10.4, 7.342], [2.113, 6.232, 7.504], [-2.001, 6.379, 7.333], [-6.201, 8.288, 8.753], [-2.247, 4.301, 8.791], [-2.03, 8.462, 8.826], [-10.39, 12.436, 8.876], [-6.343, 12.423, 8.885], [2.043, 4.164, 9.05], [-4.135, 12.238, 10.126], [-4.119, 8.014, 10.283], [-0.415, 4.498, 10.434], [-8.197, 16.492, 10.451], [-4.17, 4.989, 10.399], [-8.392, 12.168, 10.495], [1.898, 4.271, 11.406], [-4.335, 10.193, 11.737], [-1.926, 2.418, 11.844], [-8.033, 9.837, 11.937], [-7.52, 14.339, 11.968], [1.617, 2.107, 11.953], [-1.391, 7.404, 11.962], [-3.398, 6.641, 12.406], [0.201, 6.024, 12.49], [-0.278, 1.202, 12.614], [-6.858, 7.368, 12.695], [-9.336, 13.175, 12.701], [-2.794, 9.008, 12.851], [-0.125, 3.619, 12.98], [-9.765, 10.702, 13.018], [-6.178, 9.998, 13.052], [-3.855, 4.329, 13.053], [-9.087, 15.565, 13.123], [-5.261, 6.038, 13.723], [-1.778, 5.129, 13.632], [1.824, 4.585, 13.756], [-11.279, 12.224, 13.818], [-7.796, 11.522, 13.856], [-4.295, 10.716, 14.048], [-8.198, 8.988, 14.107], [-4.782, 8.25, 14.171], [-2.104, 2.723, 14.084], [-7.482, 13.825, 14.191], [-1.466, 7.376, 14.185], [1.475, 2.004, 14.19], [-3.383, 6.17, 15.002], [-5.961, 11.816, 15.082], [0.134, 5.507, 14.986], [-0.471, 0.654, 15.047], [-9.438, 12.477, 15.106], [-6.667, 7.046, 15.239], [-6.365, 9.314, 15.424], [-9.808, 9.94, 15.41], [-2.978, 8.468, 15.468], [-0.228, 2.971, 15.35], [-3.758, 3.644, 15.388], [-9.171, 14.781, 15.402], [-4.42, 10.083, 16.291], [-5.258, 5.211, 16.214], [-7.907, 10.803, 16.227], [1.735, 3.802, 16.086], [-11.402, 11.459, 16.132], [-1.795, 4.501, 16.108], [-4.833, 7.66, 16.754], [-1.416, 6.922, 16.66], [-8.3, 8.383, 16.654], [-11.07, 13.878, 16.619], [-7.559, 13.219, 16.647], [-2.104, 2.064, 16.582], [-6.038, 11.696, 17.501], [-6.772, 6.82, 17.559], [-9.502, 12.352, 17.424], [0.145, 5.348, 17.339], [-0.515, 0.514, 17.343], [-3.344, 6.065, 17.402], [-6.377, 9.376, 17.8], [-2.9, 8.656, 17.846], [-9.824, 10.042, 17.794], [-0.126, 3.049, 17.687], [-9.13, 14.915, 17.703], [-3.641, 3.778, 17.741], [-4.466, 10.619, 18.766], [-5.143, 5.758, 18.74], [-7.92, 11.301, 18.719], [1.798, 4.359, 18.573], [-11.392, 12.014, 18.593], [-1.696, 5.101, 18.618], [-4.77, 8.326, 19.097], [-1.276, 7.636, 19.068], [-8.236, 9.001, 19.079], [1.55, 2.069, 18.954], [-7.534, 13.886, 19.019], [-1.984, 2.802, 18.94], [-6.006, 12.332, 19.86], [-6.705, 7.453, 19.882], [-9.472, 13.004, 19.746], [0.28, 6.073, 19.717], [-0.421, 1.246, 19.615], [-3.21, 6.791, 19.851], [-6.367, 9.896, 20.307], [-2.865, 9.19, 20.368], [-9.911, 10.574, 20.311], [-0.073, 3.645, 20.164], [-9.072, 15.486, 20.157], [-3.539, 4.347, 20.266]]}, "structure_relaxed_in_r2scan": {"lattice_angstrom": [[4.174, 4.174, 0.0], [-12.523, 12.523, 0.0], [1.495, 1.101, 36.732]], "species": ["Si", "Si", "Si", "Si", "Si", "Si", "Ni", "Ni", "Ni", "Ni", "Ni", "Ni", "Ni", "Ni", "Ni", "Ni", "Ni", "Ni", "Si", "Si", "Si", "Si", "Si", "Ni", "Si", "Ni", "Ni", "Ni", "Ni", "Ni", "Ni", "Ni", "Ni", "Ni", "Ni", "P", "P", "P", "P", "P", "Ni", "P", "P", "In", "In", "In", "In", "In", "In", "P", "P", "P", "P", "P", "P", "In", "In", "In", "In", "In", "In", "P", "P", "P", "P", "P", "P", "In", "In", "In", "In", "In", "In", "P", "P", "P", "P", "P", "P", "In", "In", "In", "In", "In", "In", "P", "P", "P", "P", "P", "P", "In", "In", "In", "In", "In", "In", "P", "P", "P", "P", "P", "P", "In", "In", "In", "In", "In", "In", "P", "P", "P", "P", "P", "P", "In", "In", "In", "In", "In", "In", "P", "P", "P", "P", "P", "P", "In", "In", "In", "In", "In", "In", "Ni", "P", "P", "P", "P", "P", "P", "Ni", "Ni", "Ni", "Ni", "Ni", "Ni", "Ni", "Ni", "Ni", "Ni", "Ni", "Si", "Si", "Si", "Si", "Si", "Si", "Ni", "Ni", "Ni", "Ni", "Ni", "Ni", "Ni", "Ni", "Ni", "Ni", "Ni", "Ni", "Si", "Si", "Si", "Si", "Si", "Si", "Ni", "Ni", "Ni", "Ni", "Ni", "Ni", "Ni", "Ni", "Ni", "Ni", "Ni", "Ni", "Si", "Si", "Si", "Si", "Si", "Si", "Ni", "Ni", "Ni", "Ni", "Ni", "Ni", "Ni", "Ni", "Ni", "Ni", "Ni", "Ni", "Si", "Si", "Si", "Si", "Si", "Si", "Ni", "Ni", "Ni", "Ni", "Ni", "Ni", "Ni", "Ni", "Ni", "Ni", "Ni", "Ni"], "cartesian_positions_angstrom": [[-8.685, 15.361, -15.854], [0.406, 3.472, -15.845], [-3.071, 4.15, -15.766], [-2.386, 9.034, -15.672], [-5.944, 9.695, -15.658], [-9.41, 10.341, -15.702], [0.64, 5.784, -15.396], [-9.231, 12.6, -15.334], [-6.419, 7.19, -15.249], [-5.546, 11.97, -15.27], [0.08, 0.882, -15.386], [-2.738, 6.406, -15.283], [2.249, 3.938, -14.684], [-4.089, 9.808, -14.413], [-4.688, 4.973, -14.435], [-7.59, 10.671, -14.462], [-1.199, 4.317, -14.495], [-6.959, 15.276, -14.452], [-1.594, 1.99, -14.181], [-4.472, 7.322, -14.029], [-7.328, 12.941, -14.058], [-0.886, 6.652, -13.874], [-3.83, 11.985, -13.594], [-9.19, 14.446, -13.652], [-10.977, 13.118, -13.598], [0.557, 2.617, -13.512], [-9.492, 9.54, -13.388], [-6.074, 8.885, -13.306], [-2.491, 8.189, -13.352], [-3.058, 3.422, -13.068], [-6.25, 6.367, -12.871], [-5.869, 11.302, -12.83], [0.789, 5.162, -12.92], [-2.968, 5.856, -12.82], [-9.035, 11.999, -12.748], [2.323, 3.644, -12.536], [-1.233, 4.553, -12.269], [-7.759, 10.144, -12.22], [-0.617, 8.806, -12.167], [-4.187, 9.918, -12.149], [-8.04, 15.998, -12.158], [-8.54, 13.825, -11.558], [0.213, 1.443, -11.622], [-10.333, 10.523, -10.684], [1.97, 6.307, -10.742], [-6.238, 6.294, -10.358], [-2.399, 6.32, -10.403], [-6.083, 10.53, -10.247], [-10.452, 14.49, -9.946], [-6.183, 12.68, -8.929], [-2.168, 4.134, -8.959], [-2.127, 8.366, -8.866], [-6.214, 8.38, -8.865], [2.039, 4.273, -8.898], [-10.435, 12.29, -8.71], [-4.154, 12.558, -7.384], [-8.285, 12.518, -7.385], [0.006, 8.301, -7.395], [-4.16, 8.343, -7.324], [4.097, 4.157, -7.358], [-0.067, 4.166, -7.451], [-8.319, 10.443, -5.892], [-8.36, 14.59, -5.89], [-4.182, 6.229, -5.908], [-4.173, 10.462, -5.909], [-0.005, 2.099, -5.918], [-0.019, 6.229, -5.911], [-6.262, 6.262, -4.428], [-6.262, 10.436, -4.428], [2.087, 6.262, -4.428], [-2.087, 6.262, -4.428], [-6.262, 14.611, -4.428], [-10.436, 14.611, -4.428], [-6.262, 8.349, -2.952], [-6.262, 12.524, -2.952], [-2.087, 4.174, -2.952], [-2.087, 8.349, -2.952], [-10.436, 12.524, -2.952], [2.087, 4.174, -2.952], [0.0, 8.349, -1.476], [-4.174, 8.349, -1.476], [4.174, 4.174, -1.476], [0.0, 4.174, -1.476], [-4.174, 12.524, -1.476], [-8.349, 12.524, -1.476], [-4.174, 6.262, 0.0], [-4.174, 10.436, 0.0], [0.0, 2.087, 0.0], [0.0, 6.262, 0.0], [-8.349, 10.436, 0.0], [-8.349, 14.611, 0.0], [2.087, 6.262, 1.476], [-2.087, 6.262, 1.476], [-6.262, 14.611, 1.476], [-10.436, 14.611, 1.476], [-2.087, 10.436, 1.476], [-6.262, 10.436, 1.476], [-2.087, 4.174, 2.952], [-2.087, 8.349, 2.952], [-10.436, 12.524, 2.952], [2.087, 4.174, 2.952], [-6.262, 8.349, 2.952], [-6.262, 12.524, 2.952], [4.174, 4.174, 4.428], [0.0, 4.174, 4.428], [-4.174, 12.524, 4.428], [-8.349, 12.524, 4.428], [0.0, 8.349, 4.428], [-4.174, 8.349, 4.428], [0.003, 2.088, 5.956], [0.084, 6.266, 5.905], [-8.388, 10.421, 5.901], [-8.403, 14.606, 5.924], [-4.12, 6.28, 5.872], [-4.202, 10.441, 5.864], [-6.311, 14.558, 7.372], [-10.456, 14.634, 7.489], [-2.081, 10.433, 7.254], [-6.282, 10.404, 7.338], [2.114, 6.245, 7.502], [-2.003, 6.394, 7.336], [-6.187, 8.297, 8.764], [-2.236, 4.325, 8.797], [-2.01, 8.481, 8.838], [-10.376, 12.444, 8.867], [-6.328, 12.439, 8.871], [2.052, 4.171, 9.045], [-4.131, 12.26, 10.117], [-4.103, 8.033, 10.292], [-0.417, 4.484, 10.474], [-8.186, 16.5, 10.442], [-4.163, 4.977, 10.433], [-8.356, 12.188, 10.467], [1.906, 4.255, 11.406], [-4.306, 10.214, 11.742], [-1.891, 2.422, 11.832], [-8.019, 9.843, 11.954], [-7.546, 14.374, 11.964], [1.614, 2.116, 11.992], [-1.374, 7.416, 11.974], [-3.4, 6.656, 12.397], [0.222, 6.033, 12.493], [-0.26, 1.163, 12.607], [-6.833, 7.406, 12.684], [-9.345, 13.114, 12.65], [-2.807, 9.033, 12.893], [-0.079, 3.612, 13.027], [-9.774, 10.629, 13.04], [-6.166, 9.988, 13.064], [-3.823, 4.334, 13.076], [-9.12, 15.53, 13.18], [-5.242, 6.052, 13.692], [-1.75, 5.161, 13.585], [1.845, 4.627, 13.748], [-11.282, 12.195, 13.776], [-7.814, 11.535, 13.802], [-4.291, 10.77, 14.02], [-8.191, 9.002, 14.129], [-4.773, 8.264, 14.189], [-2.083, 2.759, 14.094], [-7.521, 13.827, 14.193], [-1.463, 7.416, 14.209], [1.467, 1.956, 14.239], [-3.362, 6.129, 14.978], [-5.982, 11.804, 15.061], [0.131, 5.497, 14.976], [-0.47, 0.6, 15.052], [-9.462, 12.463, 15.085], [-6.667, 7.043, 15.221], [-6.377, 9.274, 15.445], [-9.847, 9.888, 15.428], [-3.004, 8.385, 15.522], [-0.234, 2.895, 15.393], [-3.752, 3.594, 15.415], [-9.199, 14.739, 15.454], [-4.424, 10.057, 16.23], [-5.272, 5.186, 16.141], [-7.927, 10.775, 16.168], [1.713, 3.786, 16.075], [-11.409, 11.42, 16.122], [-1.794, 4.478, 16.082], [-4.836, 7.632, 16.803], [-1.415, 6.909, 16.709], [-8.318, 8.355, 16.694], [-11.093, 13.864, 16.694], [-7.589, 13.192, 16.698], [-2.108, 2.046, 16.622], [-6.066, 11.626, 17.451], [-6.78, 6.755, 17.518], [-9.534, 12.278, 17.381], [0.135, 5.304, 17.313], [-0.535, 0.445, 17.319], [-3.355, 5.997, 17.349], [-6.382, 9.347, 17.803], [-2.906, 8.64, 17.874], [-9.84, 10.013, 17.81], [-0.15, 3.055, 17.729], [-9.14, 14.888, 17.752], [-3.64, 3.751, 17.767], [-4.462, 10.636, 18.727], [-5.13, 5.779, 18.715], [-7.932, 11.314, 18.69], [1.8, 4.385, 18.576], [-11.396, 12.019, 18.592], [-1.694, 5.12, 18.605], [-4.764, 8.379, 19.139], [-1.265, 7.696, 19.115], [-8.227, 9.04, 19.094], [1.545, 2.133, 18.991], [-7.527, 13.937, 19.064], [-1.979, 2.867, 19.016], [-5.998, 12.35, 19.796], [-6.704, 7.467, 19.832], [-9.472, 13.022, 19.7], [0.28, 6.09, 19.694], [-0.411, 1.259, 19.593], [-3.205, 6.816, 19.815], [-6.368, 9.936, 20.276], [-2.866, 9.221, 20.396], [-9.879, 10.574, 20.334], [-0.059, 3.671, 20.234], [-9.087, 15.512, 20.225], [-3.537, 4.382, 20.283]]}}, {"contact_face": "(100)", "contact_strains_percent": [7.0, -5.7], "area_angstrom2": 104.6, "formula": "In48Ni104P55Si47", "electron_barrier_eV": 0.38, "hole_barrier_eV": 0.96, "interface_energy_J_per_m2": 1.15, "k_mesh": [4, 2, 1], "largest_force_eV_per_angstrom": 0.062, "relaxation_settled": true, "thickest_mixed_layer_angstrom": 1.2, "contact_atoms": 151, "contact_atoms_over_3.6_angstrom_from_the_semiconductors": 97, "structure_from_the_learned_potential": {"lattice_angstrom": [[8.349, 0.0, 0.0], [0.0, 12.523, 0.0], [0.464, 2.587, 40.471]], "species": ["Ni", "Ni", "Ni", "Ni", "Ni", "Ni", "Ni", "Ni", "Ni", "Ni", "Si", "Ni", "Ni", "Si", "Si", "Si", "Si", "Si", "Si", "Si", "Ni", "Ni", "Ni", "Ni", "Ni", "Ni", "Ni", "Ni", "Ni", "Ni", "Ni", "Ni", "P", "P", "P", "P", "P", "P", "P", "In", "In", "In", "In", "In", "In", "P", "P", "P", "P", "P", "P", "In", "In", "In", "In", "In", "In", "P", "P", "P", "P", "P", "P", "In", "In", "In", "In", "In", "In", "P", "P", "P", "P", "P", "P", "In", "In", "In", "In", "In", "In", "P", "P", "P", "P", "P", "P", "In", "In", "In", "In", "In", "In", "P", "P", "P", "P", "P", "P", "In", "In", "In", "In", "In", "In", "P", "P", "P", "P", "P", "P", "In", "In", "In", "In", "In", "In", "P", "P", "P", "P", "P", "P", "In", "In", "In", "In", "In", "In", "P", "P", "P", "P", "P", "Ni", "Ni", "Ni", "Ni", "Ni", "Ni", "Ni", "Ni", "Ni", "Ni", "P", "Ni", "Ni", "Si", "Si", "Si", "Si", "Si", "Si", "Si", "Ni", "Ni", "Ni", "Ni", "Ni", "Ni", "Ni", "Ni", "Ni", "Ni", "Ni", "Ni", "Ni", "Ni", "Ni", "Ni", "Si", "Si", "Si", "Si", "Si", "Si", "Si", "Si", "Ni", "Ni", "Ni", "Ni", "Ni", "Ni", "Ni", "Ni", "Ni", "Ni", "Ni", "Ni", "Ni", "Ni", "Ni", "Ni", "Si", "Si", "Si", "Si", "Si", "Si", "Si", "Si", "Ni", "Ni", "Ni", "Ni", "Ni", "Ni", "Ni", "Ni", "Ni", "Ni", "Ni", "Ni", "Ni", "Ni", "Ni", "Ni", "Si", "Si", "Si", "Si", "Si", "Si", "Si", "Si", "Ni", "Ni", "Ni", "Ni", "Ni", "Ni", "Ni", "Ni", "Ni", "Ni", "Ni", "Ni", "Ni", "Ni", "Ni", "Ni", "Si", "Si", "Si", "Si", "Si", "Si", "Si", "Si", "Ni", "Ni", "Ni", "Ni"], "cartesian_positions_angstrom": [[7.927, 8.098, -15.796], [3.605, 1.959, -15.709], [5.729, 11.373, -15.749], [1.528, 5.13, -15.674], [0.844, 11.146, -15.316], [5.029, 4.859, -15.257], [7.093, 1.603, -15.263], [2.795, 8.037, -15.249], [5.18, 9.014, -14.859], [7.253, 5.93, -14.72], [7.208, 9.96, -14.712], [1.007, 2.836, -14.59], [2.992, 12.312, -14.546], [3.077, 3.864, -14.357], [0.921, 6.926, -14.214], [5.279, 0.514, -14.2], [2.956, 10.061, -14.145], [7.035, 3.798, -14.074], [0.773, 0.705, -13.984], [5.244, 6.898, -14.073], [5.093, 2.679, -13.922], [0.954, 9.12, -13.864], [3.03, 6.053, -13.863], [7.29, 11.93, -13.669], [4.916, 10.955, -13.353], [7.209, 8.017, -13.308], [0.613, 4.826, -13.23], [2.788, 1.886, -12.995], [3.86, 8.343, -12.884], [7.294, 1.844, -12.875], [1.366, 11.349, -12.847], [4.851, 4.805, -12.774], [3.382, 12.218, -12.323], [7.93, 10.17, -12.342], [0.729, 2.846, -12.25], [8.117, 6.423, -11.967], [4.498, 2.874, -11.819], [3.857, 6.471, -11.776], [4.202, 9.951, -11.51], [6.494, 1.924, -10.444], [1.899, 10.544, -10.416], [6.1, 6.009, -10.43], [1.772, 6.4, -10.327], [2.345, 2.24, -10.295], [6.362, 10.24, -10.242], [6.339, 12.421, -8.89], [2.115, 0.102, -8.894], [1.948, 8.484, -8.848], [6.324, 4.004, -8.86], [2.097, 4.31, -8.83], [6.231, 8.12, -8.848], [4.211, 12.517, -7.412], [4.222, 4.188, -7.388], [4.109, 8.356, -7.438], [0.049, 12.543, -7.374], [0.013, 4.169, -7.361], [-0.077, 8.326, -7.331], [4.18, 2.082, -5.928], [4.172, 6.28, -5.923], [4.176, 10.431, -5.933], [0.004, 2.086, -5.892], [0.003, 6.242, -5.879], [-0.005, 10.446, -5.907], [6.262, 10.436, -4.428], [6.262, 2.087, -4.428], [6.262, 6.262, -4.428], [2.087, 10.436, -4.428], [2.087, 2.087, -4.428], [2.087, 6.262, -4.428], [6.262, 0.0, -2.952], [6.262, 4.174, -2.952], [6.262, 8.349, -2.952], [2.087, 0.0, -2.952], [2.087, 4.174, -2.952], [2.087, 8.349, -2.952], [0.0, 8.349, -1.476], [0.0, 12.524, -1.476], [0.0, 4.174, -1.476], [4.174, 8.349, -1.476], [4.174, 12.524, -1.476], [4.174, 4.174, -1.476], [0.0, 10.436, 0.0], [0.0, 2.087, 0.0], [0.0, 6.262, 0.0], [4.174, 10.436, 0.0], [4.174, 2.087, 0.0], [4.174, 6.262, 0.0], [2.087, 6.262, 1.476], [2.087, 10.436, 1.476], [2.087, 2.087, 1.476], [6.262, 6.262, 1.476], [6.262, 10.436, 1.476], [6.262, 2.087, 1.476], [2.087, 8.349, 2.952], [2.087, 0.0, 2.952], [2.087, 4.174, 2.952], [6.262, 8.349, 2.952], [6.262, 0.0, 2.952], [6.262, 4.174, 2.952], [4.174, 4.174, 4.428], [4.174, 8.349, 4.428], [4.174, 12.524, 4.428], [0.0, 4.174, 4.428], [0.0, 8.349, 4.428], [0.0, 0.0, 4.428], [4.162, 6.266, 5.919], [4.229, 10.446, 5.901], [4.113, 2.074, 5.952], [0.018, 6.265, 5.854], [0.052, 10.45, 5.896], [-0.057, 2.064, 5.929], [6.205, 2.012, 7.434], [6.3, 6.26, 7.315], [6.318, 10.438, 7.382], [2.005, 1.986, 7.446], [2.047, 6.362, 7.376], [2.145, 10.527, 7.371], [1.815, 4.198, 8.733], [6.608, 8.311, 8.78], [2.248, 8.466, 8.833], [6.158, 4.192, 8.822], [6.287, 12.464, 8.942], [2.098, 12.47, 9.055], [3.95, 4.278, 10.044], [4.483, 8.17, 10.139], [8.192, 4.264, 10.378], [0.288, 8.778, 10.502], [8.317, 12.098, 10.538], [4.267, 12.289, 10.562], [3.608, 2.219, 11.614], [3.296, 6.368, 11.58], [7.958, 6.446, 11.997], [5.657, 9.651, 11.997], [7.381, 2.342, 12.084], [7.709, 10.377, 12.391], [5.465, 1.239, 12.538], [1.55, 7.4, 12.525], [3.617, 4.331, 12.599], [4.174, 10.977, 12.893], [2.003, 1.579, 12.963], [8.327, 4.403, 12.995], [6.372, 7.687, 12.999], [8.079, 0.448, 13.049], [1.939, 9.84, 13.458], [1.921, 11.99, 13.539], [6.085, 3.417, 13.618], [4.031, 6.602, 13.604], [6.158, 11.879, 13.686], [1.95, 5.544, 13.798], [4.03, 2.47, 13.912], [0.014, 8.764, 13.838], [3.978, 8.824, 13.876], [6.092, 5.613, 14.029], [8.266, 2.427, 14.31], [8.209, 6.553, 14.332], [6.103, 9.733, 14.338], [3.848, 0.305, 14.436], [1.929, 3.455, 14.502], [0.146, 11.026, 14.767], [2.096, 7.727, 14.933], [6.263, 1.322, 14.946], [4.205, 4.516, 14.996], [1.371, 0.896, 15.288], [3.387, 10.524, 15.413], [5.429, 7.486, 15.408], [7.558, 4.348, 15.441], [3.5, 2.258, 16.113], [5.614, 11.659, 15.965], [1.447, 5.436, 16.057], [7.694, 8.55, 15.985], [5.651, 3.218, 16.195], [7.722, 0.068, 16.239], [3.545, 6.392, 16.183], [1.425, 9.529, 16.177], [3.502, 0.072, 16.664], [5.56, 9.506, 16.582], [1.44, 3.252, 16.703], [7.684, 6.392, 16.614], [1.457, 11.605, 16.948], [3.526, 8.524, 16.889], [7.758, 2.236, 16.782], [5.652, 5.405, 16.846], [5.48, 1.193, 17.371], [7.522, 10.577, 17.355], [3.404, 4.362, 17.39], [1.265, 7.496, 17.375], [1.94, 1.353, 17.875], [4.081, 10.756, 17.881], [8.216, 4.502, 17.876], [6.157, 7.662, 17.863], [6.019, 3.425, 18.485], [8.099, 0.288, 18.496], [3.953, 6.556, 18.484], [1.866, 9.67, 18.511], [3.932, 2.452, 18.589], [6.024, 11.839, 18.617], [1.845, 5.598, 18.576], [8.107, 8.722, 18.612], [1.869, 11.838, 19.169], [3.953, 8.706, 19.137], [8.109, 2.455, 19.088], [6.026, 5.59, 19.115], [3.94, 0.3, 19.236], [6.014, 9.698, 19.281], [1.843, 3.436, 19.217], [8.103, 6.566, 19.242], [6.152, 1.356, 19.833], [8.248, 10.734, 19.812], [4.052, 4.503, 19.842], [2.0, 7.597, 19.83], [1.295, 1.226, 20.323], [3.434, 10.598, 20.343], [7.566, 4.338, 20.325], [5.491, 7.464, 20.343], [3.53, 2.269, 20.865], [5.63, 11.657, 20.932], [1.465, 5.38, 20.864], [7.733, 8.509, 20.91], [5.6, 3.252, 21.029], [7.703, 0.106, 21.026], [3.529, 6.371, 21.09], [1.46, 9.491, 21.013], [3.542, 0.12, 21.54], [5.649, 9.492, 21.577], [1.437, 3.247, 21.521], [7.721, 6.357, 21.529], [1.461, 11.67, 21.639], [3.555, 8.53, 21.704], [7.696, 2.267, 21.656], [5.611, 5.399, 21.695], [5.454, 1.231, 22.282], [7.625, 10.582, 22.251], [3.373, 4.312, 22.306], [1.347, 7.406, 22.286], [2.05, 1.414, 22.765], [4.114, 10.751, 22.798], [8.294, 4.512, 22.772], [6.213, 7.58, 22.778], [6.02, 3.446, 23.287], [8.157, 0.287, 23.309], [3.942, 6.593, 23.366], [1.877, 9.691, 23.251], [3.963, 2.505, 23.627], [6.077, 11.854, 23.419], [1.904, 5.606, 23.604], [8.175, 8.678, 23.475], [1.892, 11.867, 23.906], [3.952, 8.752, 24.03], [8.146, 2.445, 23.89], [6.049, 5.561, 24.001], [3.966, 0.325, 24.12], [6.088, 9.654, 24.073], [1.831, 3.462, 24.222], [8.153, 6.534, 24.191]]}, "structure_relaxed_in_r2scan": {"lattice_angstrom": [[8.349, 0.0, 0.0], [0.0, 12.523, 0.0], [0.473, 2.593, 40.51]], "species": ["Ni", "Ni", "Ni", "Ni", "Ni", "Ni", "Ni", "Ni", "Ni", "Ni", "Si", "Ni", "Ni", "Si", "Si", "Si", "Si", "Si", "Si", "Si", "Ni", "Ni", "Ni", "Ni", "Ni", "Ni", "Ni", "Ni", "Ni", "Ni", "Ni", "Ni", "P", "P", "P", "P", "P", "P", "P", "In", "In", "In", "In", "In", "In", "P", "P", "P", "P", "P", "P", "In", "In", "In", "In", "In", "In", "P", "P", "P", "P", "P", "P", "In", "In", "In", "In", "In", "In", "P", "P", "P", "P", "P", "P", "In", "In", "In", "In", "In", "In", "P", "P", "P", "P", "P", "P", "In", "In", "In", "In", "In", "In", "P", "P", "P", "P", "P", "P", "In", "In", "In", "In", "In", "In", "P", "P", "P", "P", "P", "P", "In", "In", "In", "In", "In", "In", "P", "P", "P", "P", "P", "P", "In", "In", "In", "In", "In", "In", "P", "P", "P", "P", "P", "Ni", "Ni", "Ni", "Ni", "Ni", "Ni", "Ni", "Ni", "Ni", "Ni", "P", "Ni", "Ni", "Si", "Si", "Si", "Si", "Si", "Si", "Si", "Ni", "Ni", "Ni", "Ni", "Ni", "Ni", "Ni", "Ni", "Ni", "Ni", "Ni", "Ni", "Ni", "Ni", "Ni", "Ni", "Si", "Si", "Si", "Si", "Si", "Si", "Si", "Si", "Ni", "Ni", "Ni", "Ni", "Ni", "Ni", "Ni", "Ni", "Ni", "Ni", "Ni", "Ni", "Ni", "Ni", "Ni", "Ni", "Si", "Si", "Si", "Si", "Si", "Si", "Si", "Si", "Ni", "Ni", "Ni", "Ni", "Ni", "Ni", "Ni", "Ni", "Ni", "Ni", "Ni", "Ni", "Ni", "Ni", "Ni", "Ni", "Si", "Si", "Si", "Si", "Si", "Si", "Si", "Si", "Ni", "Ni", "Ni", "Ni", "Ni", "Ni", "Ni", "Ni", "Ni", "Ni", "Ni", "Ni", "Ni", "Ni", "Ni", "Ni", "Si", "Si", "Si", "Si", "Si", "Si", "Si", "Si", "Ni", "Ni", "Ni", "Ni"], "cartesian_positions_angstrom": [[7.956, 8.117, -15.797], [3.634, 1.958, -15.716], [5.763, 11.381, -15.772], [1.516, 5.164, -15.675], [0.848, 11.125, -15.353], [5.017, 4.846, -15.266], [7.054, 1.58, -15.284], [2.783, 8.01, -15.271], [5.166, 9.024, -14.848], [7.249, 5.937, -14.704], [7.2, 9.96, -14.677], [0.946, 2.858, -14.581], [2.989, 12.327, -14.531], [3.049, 3.85, -14.38], [0.922, 6.934, -14.175], [5.27, 0.527, -14.231], [2.956, 10.068, -14.17], [7.026, 3.786, -14.088], [0.79, 0.709, -14.008], [5.237, 6.906, -14.073], [5.077, 2.683, -13.897], [0.954, 9.133, -13.886], [3.032, 6.032, -13.884], [7.313, 11.947, -13.696], [4.917, 10.978, -13.388], [7.208, 8.019, -13.3], [0.582, 4.814, -13.218], [2.752, 1.914, -13.037], [3.804, 8.316, -12.906], [7.317, 1.841, -12.887], [1.384, 11.366, -12.878], [4.871, 4.807, -12.776], [3.41, 12.225, -12.277], [7.944, 10.195, -12.336], [0.734, 2.841, -12.206], [8.098, 6.408, -11.948], [4.442, 2.876, -11.802], [3.844, 6.451, -11.786], [4.262, 9.932, -11.555], [6.459, 1.934, -10.471], [1.946, 10.551, -10.454], [6.084, 6.011, -10.416], [1.769, 6.392, -10.316], [2.327, 2.233, -10.279], [6.394, 10.217, -10.229], [6.341, 12.421, -8.914], [2.116, 0.089, -8.897], [1.953, 8.494, -8.87], [6.323, 3.999, -8.864], [2.1, 4.31, -8.824], [6.241, 8.111, -8.834], [4.22, 12.516, -7.421], [4.227, 4.186, -7.384], [4.109, 8.363, -7.439], [0.042, 12.546, -7.381], [0.014, 4.168, -7.361], [-0.063, 8.328, -7.326], [4.179, 2.08, -5.921], [4.172, 6.284, -5.917], [4.175, 10.436, -5.926], [0.002, 2.085, -5.889], [0.005, 6.243, -5.875], [-0.006, 10.45, -5.902], [6.262, 10.436, -4.428], [6.262, 2.087, -4.428], [6.262, 6.262, -4.428], [2.087, 10.436, -4.428], [2.087, 2.087, -4.428], [2.087, 6.262, -4.428], [6.262, 0.0, -2.952], [6.262, 4.174, -2.952], [6.262, 8.349, -2.952], [2.087, 0.0, -2.952], [2.087, 4.174, -2.952], [2.087, 8.349, -2.952], [0.0, 8.349, -1.476], [0.0, 12.524, -1.476], [0.0, 4.174, -1.476], [4.174, 8.349, -1.476], [4.174, 12.524, -1.476], [4.174, 4.174, -1.476], [0.0, 10.436, 0.0], [0.0, 2.087, 0.0], [0.0, 6.262, 0.0], [4.174, 10.436, 0.0], [4.174, 2.087, 0.0], [4.174, 6.262, 0.0], [2.087, 6.262, 1.476], [2.087, 10.436, 1.476], [2.087, 2.087, 1.476], [6.262, 6.262, 1.476], [6.262, 10.436, 1.476], [6.262, 2.087, 1.476], [2.087, 8.349, 2.952], [2.087, 0.0, 2.952], [2.087, 4.174, 2.952], [6.262, 8.349, 2.952], [6.262, 0.0, 2.952], [6.262, 4.174, 2.952], [4.174, 4.174, 4.428], [4.174, 8.349, 4.428], [4.174, 12.524, 4.428], [0.0, 4.174, 4.428], [0.0, 8.349, 4.428], [0.0, 0.0, 4.428], [4.168, 6.266, 5.913], [4.224, 10.445, 5.9], [4.12, 2.072, 5.948], [0.028, 6.262, 5.851], [0.052, 10.448, 5.894], [-0.051, 2.062, 5.926], [6.212, 1.995, 7.433], [6.309, 6.253, 7.307], [6.318, 10.426, 7.381], [2.014, 1.97, 7.445], [2.058, 6.362, 7.378], [2.143, 10.52, 7.378], [1.852, 4.19, 8.734], [6.617, 8.295, 8.774], [2.24, 8.458, 8.849], [6.199, 4.182, 8.818], [6.289, 12.448, 8.946], [2.105, 12.459, 9.073], [3.998, 4.238, 10.033], [4.486, 8.138, 10.107], [8.233, 4.256, 10.375], [0.275, 8.762, 10.529], [8.32, 12.122, 10.563], [4.278, 12.246, 10.589], [3.592, 2.189, 11.61], [3.289, 6.332, 11.55], [7.923, 6.445, 11.947], [5.621, 9.626, 11.966], [7.375, 2.334, 12.034], [7.669, 10.368, 12.379], [5.441, 1.237, 12.554], [1.56, 7.341, 12.512], [3.548, 4.297, 12.562], [4.177, 10.954, 12.918], [1.993, 1.577, 12.991], [8.368, 4.426, 12.972], [6.34, 7.686, 12.962], [8.047, 0.442, 13.035], [1.926, 9.838, 13.448], [1.916, 11.99, 13.576], [6.102, 3.415, 13.602], [4.026, 6.618, 13.56], [6.154, 11.875, 13.692], [1.978, 5.549, 13.835], [4.036, 2.49, 13.924], [0.013, 8.759, 13.809], [3.978, 8.827, 13.92], [6.109, 5.615, 13.97], [8.272, 2.437, 14.236], [8.221, 6.557, 14.283], [6.116, 9.709, 14.289], [3.857, 0.321, 14.419], [1.946, 3.453, 14.507], [0.106, 11.031, 14.77], [2.104, 7.741, 14.929], [6.274, 1.35, 14.937], [4.243, 4.559, 14.964], [1.328, 0.947, 15.33], [3.319, 10.554, 15.403], [5.413, 7.435, 15.396], [7.543, 4.335, 15.417], [3.504, 2.265, 16.113], [5.607, 11.652, 15.928], [1.431, 5.435, 16.059], [7.688, 8.561, 15.949], [5.641, 3.219, 16.202], [7.692, 0.068, 16.263], [3.528, 6.388, 16.21], [1.406, 9.538, 16.193], [3.482, 0.071, 16.632], [5.546, 9.495, 16.501], [1.423, 3.247, 16.688], [7.666, 6.4, 16.54], [1.423, 11.619, 16.948], [3.521, 8.54, 16.859], [7.752, 2.245, 16.776], [5.66, 5.406, 16.852], [5.467, 1.155, 17.366], [7.477, 10.549, 17.357], [3.386, 4.349, 17.384], [1.23, 7.491, 17.374], [1.967, 1.366, 17.883], [4.129, 10.772, 17.861], [8.233, 4.547, 17.876], [6.19, 7.703, 17.857], [6.027, 3.428, 18.464], [8.1, 0.298, 18.496], [3.963, 6.564, 18.469], [1.879, 9.675, 18.504], [3.952, 2.459, 18.614], [6.041, 11.846, 18.668], [1.859, 5.612, 18.599], [8.122, 8.739, 18.657], [1.882, 11.844, 19.148], [3.97, 8.715, 19.087], [8.123, 2.475, 19.057], [6.042, 5.6, 19.085], [3.951, 0.299, 19.234], [6.008, 9.702, 19.308], [1.856, 3.442, 19.214], [8.106, 6.578, 19.255], [6.174, 1.388, 19.84], [8.266, 10.764, 19.818], [4.081, 4.534, 19.848], [2.039, 7.62, 19.844], [1.267, 1.213, 20.324], [3.416, 10.574, 20.35], [7.534, 4.317, 20.335], [5.458, 7.439, 20.351], [3.528, 2.276, 20.864], [5.623, 11.666, 20.95], [1.462, 5.387, 20.86], [7.718, 8.516, 20.923], [5.581, 3.254, 21.08], [7.684, 0.106, 21.079], [3.512, 6.362, 21.149], [1.441, 9.485, 21.043], [3.525, 0.118, 21.509], [5.625, 9.489, 21.563], [1.422, 3.246, 21.487], [7.696, 6.355, 21.508], [1.448, 11.672, 21.646], [3.541, 8.527, 21.734], [7.687, 2.272, 21.678], [5.596, 5.406, 21.726], [5.418, 1.223, 22.299], [7.601, 10.562, 22.282], [3.338, 4.292, 22.334], [1.313, 7.382, 22.314], [2.079, 1.449, 22.768], [4.126, 10.773, 22.817], [8.333, 4.544, 22.782], [6.237, 7.617, 22.803], [6.022, 3.448, 23.31], [8.167, 0.285, 23.335], [3.94, 6.585, 23.407], [1.87, 9.693, 23.257], [3.97, 2.509, 23.691], [6.08, 11.869, 23.467], [1.908, 5.622, 23.683], [8.181, 8.688, 23.556], [1.916, 11.87, 23.886], [3.954, 8.752, 24.035], [8.172, 2.457, 23.884], [6.06, 5.571, 23.996], [3.975, 0.329, 24.154], [6.087, 9.675, 24.122], [1.837, 3.475, 24.267], [8.145, 6.535, 24.23]]}}, {"contact_face": "(001)", "contact_strains_percent": [2.5, -6.8], "area_angstrom2": 104.6, "formula": "In49Ni108P53Si47", "electron_barrier_eV": 0.49, "hole_barrier_eV": 0.85, "interface_energy_J_per_m2": 1.16, "rough_electron_barriers_at_the_semiconductors_upper_and_lower_faces_from_the_field_in_its_middle_eV": [0.56, 0.42], "k_mesh": [4, 2, 1], "largest_force_eV_per_angstrom": 0.03, "relaxation_settled": true, "thickest_mixed_layer_angstrom": 0.7, "contact_atoms": 155, "contact_atoms_over_3.6_angstrom_from_the_semiconductors": 105, "structure_from_the_learned_potential": {"lattice_angstrom": [[8.349, 0.0, 0.0], [0.0, 12.523, 0.0], [1.466, -2.065, 40.358]], "species": ["Si", "Si", "Si", "Si", "Si", "Si", "Ni", "Ni", "Ni", "Ni", "Ni", "Ni", "Ni", "Ni", "Ni", "Ni", "Ni", "Ni", "Si", "Si", "Si", "Si", "Si", "Si", "Ni", "Ni", "Ni", "Ni", "Ni", "Ni", "Ni", "Ni", "Ni", "Ni", "Ni", "Ni", "P", "P", "P", "P", "P", "In", "In", "In", "In", "In", "In", "In", "P", "P", "P", "P", "P", "P", "In", "In", "In", "In", "In", "In", "P", "P", "P", "P", "P", "P", "In", "In", "In", "In", "In", "In", "P", "P", "P", "P", "P", "P", "In", "In", "In", "In", "In", "In", "P", "P", "P", "P", "P", "P", "In", "In", "In", "In", "In", "In", "P", "P", "P", "P", "P", "P", "In", "In", "In", "In", "In", "In", "P", "P", "P", "P", "P", "P", "In", "In", "In", "In", "In", "In", "P", "P", "P", "P", "P", "P", "In", "In", "In", "In", "In", "In", "P", "P", "P", "P", "P", "Ni", "Ni", "Ni", "Ni", "Ni", "Ni", "Ni", "Ni", "Ni", "Ni", "Ni", "P", "Ni", "Si", "Si", "Si", "Si", "Si", "Ni", "Ni", "Ni", "Ni", "Ni", "Ni", "Ni", "Ni", "Ni", "Ni", "Ni", "Ni", "Si", "Si", "Si", "Si", "Si", "Si", "Ni", "Ni", "Ni", "Ni", "Ni", "Ni", "Ni", "Ni", "Ni", "Ni", "Ni", "Ni", "Si", "Si", "Si", "Si", "Si", "Si", "Ni", "Ni", "Ni", "Ni", "Ni", "Ni", "Ni", "Ni", "Ni", "Ni", "Ni", "Ni", "Si", "Si", "Si", "Si", "Si", "Si", "Ni", "Ni", "Ni", "Ni", "Ni", "Ni", "Ni", "Ni", "Ni", "Ni", "Ni", "Ni", "Si", "Si", "Si", "Si", "Si", "Si", "Ni", "Ni", "Ni", "Ni", "Ni", "Ni", "Ni", "Ni", "Ni", "Ni", "Ni", "Ni", "Si", "Si", "Si", "Si", "Si", "Si", "Ni", "Ni", "Ni", "Ni", "Ni", "Ni", "Ni", "Ni", "Ni", "Ni", "Ni", "Ni"], "cartesian_positions_angstrom": [[0.541, 11.859, -15.688], [3.184, 3.412, -15.578], [6.072, 1.37, -15.567], [0.407, 5.659, -15.548], [5.982, 7.424, -15.519], [3.143, 9.772, -15.551], [7.142, 9.442, -15.397], [1.714, 7.638, -15.186], [1.816, 1.235, -15.148], [7.154, 3.426, -15.14], [4.56, 5.359, -15.12], [4.464, 11.68, -15.131], [4.917, 9.061, -14.401], [2.163, 4.967, -14.324], [7.839, 0.699, -14.319], [4.828, 2.687, -14.259], [7.868, 7.333, -14.242], [2.118, 11.344, -14.197], [0.616, 9.424, -14.075], [0.688, 2.872, -13.974], [6.491, 11.116, -14.004], [3.509, 7.033, -13.932], [3.437, 0.622, -13.576], [5.942, 4.595, -13.488], [8.135, 4.996, -13.308], [5.645, 0.556, -13.295], [5.71, 6.866, -13.186], [2.705, 9.101, -13.204], [2.796, 2.84, -12.917], [7.022, 2.598, -12.761], [6.866, 9.208, -12.768], [4.568, 10.873, -12.695], [1.278, 0.957, -12.644], [1.574, 6.765, -12.648], [0.18, 11.118, -12.512], [3.899, 5.255, -12.385], [1.647, 4.607, -12.18], [4.65, 8.732, -12.176], [7.553, 0.515, -12.076], [7.725, 7.002, -12.052], [4.802, 3.152, -12.024], [2.569, 11.507, -11.273], [0.968, 9.004, -11.151], [6.262, 10.573, -10.583], [2.042, 2.162, -10.446], [5.711, 6.319, -10.398], [2.66, 6.157, -10.154], [6.453, 2.235, -10.181], [2.169, 0.033, -8.934], [1.984, 8.272, -8.882], [6.255, 12.545, -8.906], [6.163, 8.458, -8.932], [6.347, 4.33, -8.786], [2.162, 4.072, -8.756], [4.185, 12.542, -7.395], [4.254, 4.156, -7.308], [4.137, 8.45, -7.417], [0.036, 12.462, -7.462], [0.069, 4.179, -7.312], [-0.119, 8.282, -7.427], [4.192, 2.07, -5.878], [4.167, 6.316, -5.935], [4.163, 10.477, -5.895], [0.007, 2.028, -5.932], [-0.001, 6.263, -5.874], [0.001, 10.396, -5.947], [6.262, 10.436, -4.428], [6.262, 2.087, -4.428], [6.262, 6.262, -4.428], [2.087, 10.436, -4.428], [2.087, 2.087, -4.428], [2.087, 6.262, -4.428], [6.262, 0.0, -2.952], [6.262, 4.174, -2.952], [6.262, 8.349, -2.952], [2.087, 0.0, -2.952], [2.087, 4.174, -2.952], [2.087, 8.349, -2.952], [0.0, 8.349, -1.476], [0.0, 12.524, -1.476], [0.0, 4.174, -1.476], [4.174, 8.349, -1.476], [4.174, 12.524, -1.476], [4.174, 4.174, -1.476], [0.0, 10.436, 0.0], [0.0, 2.087, 0.0], [0.0, 6.262, 0.0], [4.174, 10.436, 0.0], [4.174, 2.087, 0.0], [4.174, 6.262, 0.0], [2.087, 6.262, 1.476], [2.087, 10.436, 1.476], [2.087, 2.087, 1.476], [6.262, 6.262, 1.476], [6.262, 10.436, 1.476], [6.262, 2.087, 1.476], [2.087, 8.349, 2.952], [2.087, 0.0, 2.952], [2.087, 4.174, 2.952], [6.262, 8.349, 2.952], [6.262, 0.0, 2.952], [6.262, 4.174, 2.952], [4.174, 4.174, 4.428], [4.174, 8.349, 4.428], [4.174, 12.524, 4.428], [0.0, 4.174, 4.428], [0.0, 8.349, 4.428], [0.0, 0.0, 4.428], [4.179, 6.259, 5.863], [4.154, 10.443, 5.944], [4.095, 2.08, 5.929], [0.07, 6.268, 5.923], [0.021, 10.434, 5.931], [0.01, 2.081, 5.847], [6.272, 2.055, 7.265], [6.26, 6.242, 7.297], [6.269, 10.419, 7.399], [1.979, 2.097, 7.446], [2.182, 6.273, 7.432], [2.077, 10.46, 7.488], [6.31, 4.134, 8.696], [6.192, 0.031, 8.798], [6.34, 8.285, 8.813], [2.055, 4.187, 8.942], [2.293, 8.36, 8.957], [1.891, 0.033, 9.001], [4.262, 3.584, 10.166], [0.13, 7.725, 10.217], [4.103, 0.601, 10.213], [8.256, 4.683, 10.312], [8.082, 0.104, 10.533], [4.419, 8.347, 10.507], [4.581, 11.009, 11.995], [7.847, 9.52, 12.036], [7.422, 2.541, 12.058], [5.143, 5.148, 12.058], [2.079, 6.56, 12.208], [6.824, 11.398, 12.556], [1.153, 3.08, 12.682], [4.201, 7.089, 12.733], [7.235, 4.711, 12.702], [4.354, 0.569, 12.794], [1.503, 8.908, 12.806], [5.708, 9.149, 12.758], [0.001, 0.76, 13.089], [3.078, 4.675, 13.142], [5.36, 2.961, 13.129], [0.093, 6.941, 13.257], [3.186, 2.424, 13.254], [2.841, 11.059, 13.379], [0.657, 11.118, 13.583], [6.303, 7.192, 13.902], [3.618, 9.045, 13.956], [6.281, 0.817, 13.991], [0.877, 4.929, 13.983], [2.152, 0.776, 14.205], [7.71, 9.156, 14.255], [5.07, 11.201, 14.296], [5.168, 5.221, 14.278], [7.694, 2.847, 14.334], [2.296, 7.053, 14.364], [1.968, 3.237, 15.106], [4.407, 1.551, 15.093], [7.397, 11.668, 15.138], [7.381, 5.491, 15.186], [1.688, 9.631, 15.182], [4.514, 7.442, 15.308], [3.318, 5.416, 15.526], [0.494, 7.647, 15.552], [0.482, 1.357, 15.55], [5.987, 3.539, 15.547], [3.358, 11.96, 15.549], [6.073, 9.755, 15.629], [1.206, 11.824, 16.289], [1.212, 5.523, 16.295], [6.668, 1.409, 16.259], [3.925, 9.77, 16.242], [6.717, 7.668, 16.314], [3.962, 3.498, 16.52], [8.128, 9.734, 16.799], [8.171, 3.458, 16.715], [5.372, 11.858, 16.756], [2.537, 7.699, 16.796], [5.375, 5.563, 16.805], [2.548, 1.402, 16.801], [1.904, 9.788, 17.54], [1.894, 3.487, 17.595], [7.488, 11.846, 17.523], [4.663, 7.673, 17.596], [7.485, 5.536, 17.558], [4.663, 1.404, 17.557], [0.367, 7.501, 17.878], [0.387, 1.266, 17.881], [5.946, 9.628, 17.912], [3.185, 5.481, 17.895], [5.998, 3.359, 17.907], [3.197, 11.73, 17.878], [0.941, 11.414, 18.829], [0.939, 5.138, 18.853], [6.486, 0.942, 18.817], [3.7, 9.328, 18.828], [6.482, 7.184, 18.838], [3.724, 3.032, 18.91], [7.757, 9.152, 19.136], [7.798, 2.911, 19.137], [5.002, 11.287, 19.147], [2.196, 7.116, 19.127], [4.999, 4.994, 19.145], [2.213, 0.834, 19.157], [1.516, 9.191, 19.902], [1.542, 2.909, 19.947], [7.113, 11.257, 19.913], [4.303, 7.078, 19.916], [7.107, 4.988, 19.934], [4.318, 0.823, 19.951], [0.117, 7.091, 20.395], [0.139, 0.834, 20.413], [5.7, 9.174, 20.42], [2.931, 4.988, 20.411], [5.721, 2.901, 20.426], [2.946, 11.252, 20.424], [0.84, 11.288, 21.181], [0.825, 5.013, 21.214], [6.386, 0.83, 21.204], [3.592, 9.134, 21.17], [6.357, 7.086, 21.2], [3.618, 2.925, 21.236], [7.885, 9.34, 21.485], [7.9, 3.056, 21.475], [5.127, 11.397, 21.507], [2.294, 7.185, 21.47], [5.105, 5.116, 21.511], [2.316, 0.941, 21.536], [1.796, 9.625, 22.404], [1.8, 3.348, 22.468], [7.4, 11.738, 22.452], [4.513, 7.481, 22.45], [7.345, 5.459, 22.476], [4.568, 1.274, 22.463], [0.451, 7.645, 22.694], [0.479, 1.386, 22.787], [6.138, 9.817, 22.821], [3.273, 5.535, 22.776], [6.077, 3.476, 22.789], [3.329, 11.839, 22.816], [1.217, 11.855, 23.584], [1.171, 5.526, 23.566], [6.715, 1.384, 23.601], [4.016, 9.716, 23.504], [6.663, 7.709, 23.518], [3.981, 3.478, 23.621], [8.173, 9.71, 24.086], [8.137, 3.426, 23.933], [5.4, 11.806, 24.023], [2.489, 7.687, 23.964], [5.34, 5.561, 24.046], [2.508, 1.421, 24.102]]}, "structure_relaxed_in_r2scan": {"lattice_angstrom": [[8.349, 0.0, 0.0], [0.0, 12.523, 0.0], [1.453, -2.029, 40.334]], "species": ["Si", "Si", "Si", "Si", "Si", "Si", "Ni", "Ni", "Ni", "Ni", "Ni", "Ni", "Ni", "Ni", "Ni", "Ni", "Ni", "Ni", "Si", "Si", "Si", "Si", "Si", "Si", "Ni", "Ni", "Ni", "Ni", "Ni", "Ni", "Ni", "Ni", "Ni", "Ni", "Ni", "Ni", "P", "P", "P", "P", "P", "In", "In", "In", "In", "In", "In", "In", "P", "P", "P", "P", "P", "P", "In", "In", "In", "In", "In", "In", "P", "P", "P", "P", "P", "P", "In", "In", "In", "In", "In", "In", "P", "P", "P", "P", "P", "P", "In", "In", "In", "In", "In", "In", "P", "P", "P", "P", "P", "P", "In", "In", "In", "In", "In", "In", "P", "P", "P", "P", "P", "P", "In", "In", "In", "In", "In", "In", "P", "P", "P", "P", "P", "P", "In", "In", "In", "In", "In", "In", "P", "P", "P", "P", "P", "P", "In", "In", "In", "In", "In", "In", "P", "P", "P", "P", "P", "Ni", "Ni", "Ni", "Ni", "Ni", "Ni", "Ni", "Ni", "Ni", "Ni", "Ni", "P", "Ni", "Si", "Si", "Si", "Si", "Si", "Ni", "Ni", "Ni", "Ni", "Ni", "Ni", "Ni", "Ni", "Ni", "Ni", "Ni", "Ni", "Si", "Si", "Si", "Si", "Si", "Si", "Ni", "Ni", "Ni", "Ni", "Ni", "Ni", "Ni", "Ni", "Ni", "Ni", "Ni", "Ni", "Si", "Si", "Si", "Si", "Si", "Si", "Ni", "Ni", "Ni", "Ni", "Ni", "Ni", "Ni", "Ni", "Ni", "Ni", "Ni", "Ni", "Si", "Si", "Si", "Si", "Si", "Si", "Ni", "Ni", "Ni", "Ni", "Ni", "Ni", "Ni", "Ni", "Ni", "Ni", "Ni", "Ni", "Si", "Si", "Si", "Si", "Si", "Si", "Ni", "Ni", "Ni", "Ni", "Ni", "Ni", "Ni", "Ni", "Ni", "Ni", "Ni", "Ni", "Si", "Si", "Si", "Si", "Si", "Si", "Ni", "Ni", "Ni", "Ni", "Ni", "Ni", "Ni", "Ni", "Ni", "Ni", "Ni", "Ni"], "cartesian_positions_angstrom": [[0.651, 11.963, -15.745], [3.229, 3.434, -15.626], [6.082, 1.324, -15.555], [0.53, 5.731, -15.591], [5.991, 7.476, -15.545], [3.205, 9.814, -15.59], [7.145, 9.435, -15.394], [1.728, 7.707, -15.157], [1.871, 1.296, -15.108], [7.154, 3.331, -15.136], [4.547, 5.344, -15.106], [4.507, 11.706, -15.128], [4.907, 9.074, -14.392], [2.175, 4.918, -14.321], [7.856, 0.66, -14.304], [4.821, 2.683, -14.268], [7.869, 7.324, -14.304], [2.138, 11.336, -14.211], [0.588, 9.449, -14.046], [0.685, 2.853, -13.94], [6.505, 11.11, -14.001], [3.502, 7.018, -13.922], [3.461, 0.61, -13.556], [5.96, 4.583, -13.522], [8.143, 5.007, -13.423], [5.662, 0.556, -13.287], [5.713, 6.859, -13.235], [2.688, 9.099, -13.233], [2.803, 2.827, -12.873], [7.007, 2.623, -12.731], [6.88, 9.187, -12.771], [4.557, 10.888, -12.706], [1.319, 0.918, -12.629], [1.555, 6.746, -12.66], [0.18, 11.115, -12.468], [3.908, 5.216, -12.406], [1.578, 4.562, -12.18], [4.626, 8.73, -12.156], [7.573, 0.548, -12.053], [7.704, 6.992, -12.105], [4.814, 3.136, -12.025], [2.585, 11.476, -11.246], [0.94, 8.966, -11.17], [6.233, 10.638, -10.631], [2.053, 2.132, -10.427], [5.712, 6.307, -10.453], [2.605, 6.16, -10.206], [6.421, 2.216, -10.144], [2.16, 0.007, -8.919], [1.993, 8.288, -8.9], [6.246, 12.539, -8.87], [6.156, 8.46, -8.987], [6.332, 4.344, -8.804], [2.149, 4.088, -8.776], [4.177, 12.539, -7.371], [4.242, 4.162, -7.317], [4.157, 8.444, -7.431], [0.032, 12.468, -7.434], [0.058, 4.188, -7.324], [-0.127, 8.28, -7.448], [4.188, 2.077, -5.874], [4.164, 6.319, -5.933], [4.164, 10.465, -5.89], [0.005, 2.044, -5.925], [-0.004, 6.27, -5.879], [-0.002, 10.388, -5.944], [6.262, 10.436, -4.428], [6.262, 2.087, -4.428], [6.262, 6.262, -4.428], [2.087, 10.436, -4.428], [2.087, 2.087, -4.428], [2.087, 6.262, -4.428], [6.262, 0.0, -2.952], [6.262, 4.174, -2.952], [6.262, 8.349, -2.952], [2.087, 0.0, -2.952], [2.087, 4.174, -2.952], [2.087, 8.349, -2.952], [0.0, 8.349, -1.476], [0.0, 12.524, -1.476], [0.0, 4.174, -1.476], [4.174, 8.349, -1.476], [4.174, 12.524, -1.476], [4.174, 4.174, -1.476], [0.0, 10.436, 0.0], [0.0, 2.087, 0.0], [0.0, 6.262, 0.0], [4.174, 10.436, 0.0], [4.174, 2.087, 0.0], [4.174, 6.262, 0.0], [2.087, 6.262, 1.476], [2.087, 10.436, 1.476], [2.087, 2.087, 1.476], [6.262, 6.262, 1.476], [6.262, 10.436, 1.476], [6.262, 2.087, 1.476], [2.087, 8.349, 2.952], [2.087, 0.0, 2.952], [2.087, 4.174, 2.952], [6.262, 8.349, 2.952], [6.262, 0.0, 2.952], [6.262, 4.174, 2.952], [4.174, 4.174, 4.428], [4.174, 8.349, 4.428], [4.174, 12.524, 4.428], [0.0, 4.174, 4.428], [0.0, 8.349, 4.428], [0.0, 0.0, 4.428], [4.202, 6.259, 5.867], [4.169, 10.44, 5.951], [4.098, 2.081, 5.936], [0.072, 6.268, 5.909], [0.026, 10.436, 5.93], [0.01, 2.08, 5.852], [6.28, 2.045, 7.282], [6.283, 6.215, 7.312], [6.288, 10.404, 7.415], [1.978, 2.079, 7.458], [2.182, 6.288, 7.4], [2.084, 10.493, 7.48], [6.358, 4.121, 8.729], [6.19, 0.019, 8.83], [6.397, 8.244, 8.85], [2.089, 4.21, 8.911], [2.326, 8.372, 8.922], [1.89, 0.032, 9.046], [4.275, 3.583, 10.154], [0.218, 7.814, 10.262], [4.108, 0.632, 10.239], [8.346, 4.531, 10.368], [8.078, 0.06, 10.57], [4.426, 8.319, 10.504], [4.526, 11.029, 11.995], [7.838, 9.585, 12.048], [7.402, 2.525, 12.086], [5.11, 5.157, 12.056], [2.029, 6.643, 12.188], [6.779, 11.454, 12.59], [1.159, 3.085, 12.676], [4.193, 7.112, 12.741], [7.218, 4.717, 12.694], [4.355, 0.562, 12.838], [1.489, 8.931, 12.833], [5.705, 9.181, 12.664], [0.026, 0.76, 13.105], [3.036, 4.737, 13.144], [5.395, 2.954, 13.172], [0.063, 6.959, 13.303], [3.203, 2.47, 13.255], [2.814, 11.102, 13.43], [0.635, 11.111, 13.583], [6.271, 7.218, 13.878], [3.629, 9.077, 13.947], [6.286, 0.816, 13.987], [0.84, 4.93, 13.964], [2.177, 0.826, 14.213], [7.678, 9.175, 14.279], [5.056, 11.121, 14.31], [5.139, 5.217, 14.29], [7.722, 2.858, 14.348], [2.262, 7.067, 14.373], [1.962, 3.281, 15.12], [4.431, 1.593, 15.099], [7.409, 11.686, 15.138], [7.355, 5.516, 15.17], [1.692, 9.645, 15.187], [4.498, 7.455, 15.297], [3.318, 5.48, 15.544], [0.505, 7.702, 15.583], [0.536, 1.421, 15.586], [6.031, 3.574, 15.562], [3.417, 12.016, 15.558], [6.134, 9.835, 15.726], [1.247, 11.858, 16.245], [1.203, 5.56, 16.26], [6.706, 1.423, 16.226], [3.954, 9.785, 16.23], [6.718, 7.702, 16.28], [3.988, 3.554, 16.475], [8.159, 9.738, 16.916], [8.166, 3.491, 16.777], [5.399, 11.866, 16.835], [2.534, 7.723, 16.876], [5.363, 5.583, 16.872], [2.578, 1.425, 16.845], [1.965, 9.868, 17.484], [1.921, 3.522, 17.532], [7.545, 11.909, 17.462], [4.685, 7.717, 17.545], [7.49, 5.591, 17.494], [4.711, 1.453, 17.49], [0.353, 7.487, 17.911], [0.403, 1.299, 17.906], [5.948, 9.616, 17.973], [3.162, 5.485, 17.912], [5.998, 3.359, 17.926], [3.219, 11.76, 17.9], [0.924, 11.385, 18.795], [0.879, 5.068, 18.805], [6.466, 0.909, 18.783], [3.678, 9.3, 18.805], [6.434, 7.131, 18.813], [3.683, 2.974, 18.856], [7.678, 9.047, 19.212], [7.716, 2.821, 19.206], [4.942, 11.192, 19.204], [2.092, 6.988, 19.197], [4.915, 4.905, 19.186], [2.153, 0.758, 19.208], [1.476, 9.122, 19.811], [1.486, 2.86, 19.88], [7.082, 11.215, 19.833], [4.233, 7.025, 19.834], [7.049, 4.921, 19.869], [4.285, 0.762, 19.868], [0.045, 7.047, 20.478], [0.105, 0.793, 20.458], [5.658, 9.104, 20.53], [2.881, 4.907, 20.454], [5.665, 2.853, 20.476], [2.916, 11.198, 20.469], [0.788, 11.229, 21.106], [0.745, 4.926, 21.14], [6.325, 0.759, 21.127], [3.502, 9.017, 21.091], [6.25, 6.955, 21.122], [3.537, 2.815, 21.157], [7.873, 9.348, 21.495], [7.856, 3.008, 21.53], [5.113, 11.372, 21.512], [2.25, 7.106, 21.5], [5.054, 5.04, 21.539], [2.283, 0.891, 21.555], [1.813, 9.673, 22.35], [1.809, 3.366, 22.428], [7.43, 11.792, 22.408], [4.499, 7.456, 22.409], [7.342, 5.481, 22.434], [4.563, 1.265, 22.405], [0.498, 7.738, 22.723], [0.523, 1.454, 22.839], [6.218, 9.924, 22.876], [3.294, 5.567, 22.829], [6.145, 3.558, 22.875], [3.351, 11.867, 22.851], [1.226, 11.901, 23.543], [1.174, 5.583, 23.458], [6.731, 1.426, 23.498], [4.066, 9.717, 23.357], [6.675, 7.758, 23.397], [4.011, 3.48, 23.526], [8.244, 9.729, 24.084], [8.199, 3.467, 24.047], [5.414, 11.859, 24.008], [2.502, 7.777, 23.992], [5.34, 5.604, 24.057], [2.519, 1.478, 24.119]]}}], "notes_on_the_results": {"notes": ["in cells 2 and 3 the two interfaces together are rich in the semiconductor's anions, as the search could choose among a face's endings and add atoms; a real contact with fewer to draw on could have another barrier", "the search could add or remove atoms at the chemical potentials given, as if from a reservoir, and the interface energy includes what that gained; had the two crystals been their only source, with pure elements left over, the same cells would give 1.64 J/m², or less if those elements reacted in turn"]}, "run_times": ["structure search with the learned potential PET-MAD, 4 runs (223 to 257 atoms): 1,442 to 2,631 s each on 16 vCPUs (AMD EPYC).", "r²SCAN relaxation in our DFT code, 3 runs (237 to 257 atoms): 309 to 529 s each on 60 vCPUs (AMD EPYC, Intel Xeon).", "r²SCAN single point in our DFT code (237 atoms): 1,719 s on 60 vCPUs (Intel Xeon).", "r²SCAN relaxation in our DFT code (223 atoms): 513 s on 16 vCPUs (AMD EPYC).", "r²SCAN single point in our DFT code, 3 runs (223 to 257 atoms): 219 to 372 s each on 60 vCPUs (AMD EPYC)."]}